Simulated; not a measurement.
{"formula": "C6H22Cl4N2Sn", "space_group": "P-1", "property": "Bader charges", "method": {"name": "r²SCAN+rVV10, with Bader's analysis of the density", "program": "our DFT code", "known_error": "In our tests on over 100 crystals, our DFT code's and VASP's mean charges of an element differed by 0.01 e in the median, and by about 0.3 e at most, in perchlorates, where our DFT code's match a calculation with all the electrons."}, "notes": ["Sites are numbered by element in the order of the structure's list, and are given only where an element's atoms differ by 0.05 e or more.", "A Bader charge is not an oxidation state: in a salt it's usually smaller, and in an alloy it also counts how the atoms share the space.", "Our own script averages the atoms' charges, and gives any maximum of the density on a bond between two like atoms of a non-metal or metalloid to those atoms.", "The values leave out spin–orbit coupling.", "The remaining notes are on the crystal's structure and ground state.", "In a crystal of molecules, the gap in r²SCAN+rVV10 was typically 35 to 45% narrower than by G₀W₀ in our tests."], "structure": {"cell": {"a": 6.559, "b": 7.226, "c": 8.123, "alpha": 108.54, "beta": 98.49, "gamma": 93.7}, "sites": [["N", "2i", 0.2427, 0.6505, 0.2988], ["H", "2i", 0.0637, 0.731, 0.5003], ["H", "2i", 0.1202, 0.5585, 0.2089], ["H", "2i", 0.1979, 0.5216, 0.4902], ["H", "2i", 0.2013, 0.2808, 0.9135], ["H", "2i", 0.2186, 0.0443, 0.7602], ["H", "2i", 0.2417, 0.7875, 0.2836], ["H", "2i", 0.338, 0.7618, 0.5739], ["H", "2i", 0.3833, 0.1276, 0.9724], ["H", "2i", 0.4359, 0.4255, 0.2683], ["H", "2i", 0.4325, 0.3297, 0.6423], ["H", "2i", 0.4569, 0.5709, 0.1289], ["Sn", "1a", 0, 0, 0], ["C", "2i", 0.2077, 0.6677, 0.479], ["C", "2i", 0.2312, 0.1303, 0.8989], ["C", "2i", 0.4407, 0.5732, 0.2606], ["Cl", "2i", 0.1552, 0.6646, 0.8915], ["Cl", "2i", 0.2469, 0.0914, 0.3097]], "relaxed_in": "r²SCAN+rVV10", "starting_structure": "a measured one from the Crystallography Open Database"}, "values": {"mean_charges_e": {"N": -1.12, "H": 0.14, "Sn": 1.83, "C": 0.03, "Cl": -0.72}, "charges_of_unlike_sites_e": {"H1": 0.08, "H2": 0.47, "H3": 0.07, "H4": 0.04, "H5": 0.05, "H6": 0.48, "H7": 0.08, "H8": 0.06, "H9": 0.08, "H10": 0.07, "H11": 0.07, "C1": 0.26, "C2": -0.42, "C3": 0.26}, "mean_basin_volumes_Å3": {"N": 10.8, "H": 5.7, "Sn": 14.4, "C": 10.4, "Cl": 32.8}}, "ground_state": {"method": "r²SCAN+rVV10", "program": "our DFT code", "energy_above_hull_meV_per_atom": 75, "magnetic_order": "none"}, "notes_on_the_results": {"notes": ["The remaining notes are on the crystal's structure and ground state.", "Its volume ends 6% smaller than in the measured structure from which it began. The calculation leaves out thermal and zero-point expansion."]}, "run_times": {"this_property": ["Our DFT code, r²SCAN+rVV10 single point with Bader charges (35 atoms, 120 k-points): 18 s on 16 vCPUs (AMD EPYC)."]}}